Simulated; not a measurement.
{"formula": "HoIBr2", "space_group": "C2/m", "property": "effective masses", "method": {"name": "r²SCAN+rVV10 without spin–orbit coupling or phonons, as the bare bands' conductivity masses, averaged over each edge's carriers at 300 K", "program": "Our DFT code and BoltzTraP2 26.3.1", "known_error": "We have no test with 4f electrons in the core, and in our tests against HSE06 with spin–orbit coupling, r²SCAN's mean masses were 8% off for the electrons of 12 semiconductors and 13% off for the holes of nine, which were mostly too light."}, "notes": ["The layers lie in the ab plane.", "A carrier's mass is the harmonic mean over directions.", "The distance to the next band is the least at one k-point, among the states within 0.1 eV of the edge.", "Spin–orbit coupling on its heavy atoms can change the masses markedly.", "Real 4f levels, which are left out, can lie within the gap, and then take the place of a band edge.", "Coordinates of k are in the reciprocal axes of the conventional cell.", "The remaining notes are on the crystal's structure and ground state.", "Ho is calculated as trivalent, with its 4f electrons held in the core, so their moment and levels are left out. Its PAW file is pslibrary's, regenerated with an added f projector that was set by agreement with VASP.", "The gap in r²SCAN+rVV10 is usually too narrow, but the 4f levels that are left out, above all Pr's and Tb's, can really lie inside a wide gap, and make the real one narrower still.", "With spin–orbit coupling a gap in r²SCAN+rVV10 is usually too narrow, so it needn't be nearer the real one than the gap without.", "The ground state's values with spin–orbit coupling are our DFT code's without it, plus the changes that VASP finds in r²SCAN, since our DFT code can't add it with our PAW files that hold 4f electrons in the core."], "caution": "The crystal's structure or ground state is in some doubt; see the notes after the results.", "structure": {"cell": {"a": 7.016, "b": 12.755, "c": 6.856, "beta": 106.54}, "sites": [["Ho", "4g", 0, 0.1688, 0], ["I", "4i", 0.2353, 0, 0.2681], ["Br", "8j", 0.257, 0.1806, 0.7591]], "relaxed_in": "r²SCAN+rVV10", "starting_structure": "a calculated one, made by putting other elements into a structure from the Materials Project or the Crystallography Open Database and relaxing it with the learned potential PET-OMat"}, "values": {"electron_mass_mₑ": 0.83, "electron_masses_by_direction_mₑ": {"at 2° from [101]": 0.63, "along b": 0.64, "at 4° from [10−1]": 2.2}, "electron_mass_within_layers_mₑ": 0.8, "electron_density_of_states_mass_mₑ": 0.91, "effective_density_of_conduction_states_at_300_K_per_cm3": 2.2e+19, "conduction_bottom_at": "zone-boundary point k = (0, 1, 0)", "distance_to_the_next_conduction_band_eV": 0.37, "hole_mass_mₑ": 1.3, "hole_masses_by_direction_mₑ": {"at 3° from [101]": 0.63, "along b": 1.9, "at 2° from [10−1]": 3.6}, "hole_mass_within_layers_mₑ": 1.7, "hole_density_of_states_mass_mₑ": 1.5, "effective_density_of_valence_states_at_300_K_per_cm3": 4.7e+19, "valence_top_at": "Γ", "distance_to_the_next_valence_band_eV": 0.07}, "ground_state": {"method": "r²SCAN+rVV10", "program": "our DFT code", "energy_above_hull_meV_per_atom": 2, "magnetic_order_without_4f_moments": "none"}, "notes_on_the_results": {"notes": ["The remaining notes are on the crystal's structure and ground state.", "The ground state's band edges weren't searched for again with spin–orbit coupling, so its gap with that may be too wide."]}, "run_times": {"this_property": ["Our DFT code, r²SCAN+rVV10 single point with band energies, 5 runs (8 atoms, 36 k-points): from 7 s (bands at 295 k-points) to 13 s (bands at 320 k-points) on 16 vCPUs, summing to 52 s.", "Our DFT code, r²SCAN+rVV10 single point with band energies (8 atoms, 36 k-points, bands at 46 k-points): 32 s on 4 vCPUs (Intel Xeon).", "BoltzTraP2, band interpolation and Boltzmann transport (8 atoms, 6 bands, 621 irreducible k-points): 25 s on 4 vCPUs (Intel Xeon).", "Together these used 18 vCPU-minutes."]}}